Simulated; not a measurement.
{"formula": "MgNi2RhB", "space_group": "P4/mmm", "property": "relaxed structure and formation energy", "method": {"name": "r²SCAN", "program": "dft", "known_error": "On alloys and other crystals with few anions or none in our tests, it missed measured formation enthalpies by 0.05 eV per atom and volumes by 1.5% on average. Its competing phases and elements may have used any of our builds. Put on one zero, their energies agreed within 0.13 meV per atom in nine of ten, but about one magnetic run in fifty ended in another state."}, "notes": ["A learned potential took the relaxation's first steps, and DFT finished it. No distortion of lower symmetry was looked for, except any that an order of spins or orbitals brings, so the crystal may be unstable against one.", "The hull is built from a list of measured and predicted phases of these elements, in the same method. Most of those were relaxed by a learned potential and then loosely by DFT, which in a few left the potential's cell as it was.", "In our tests the cohesive energies of 22 transition metals missed by 0.4 eV per atom on average, and a compound carries its elements' errors in proportion.", "The states at the Fermi level are averaged over about 0.1 eV.", "Our list of phases has no other structure of this formula, so none was compared."], "structure": {"cell": {"a": 3.84, "c": 4.04}, "sites": [["Mg", "1a", 0, 0, 0], ["Ni", "2e", 0, 0.5, 0.5], ["Rh", "1c", 0.5, 0.5, 0], ["B", "1d", 0.5, 0.5, 0.5]], "relaxed_in": "r²SCAN", "before_relaxation": {"source": "a calculated one from the Alexandria database", "space_group": "P4/mmm", "cell": {"a": 3.879, "c": 4.079}, "sites": [["Mg", "1a", 0, 0, 0], ["Ni", "2e", 0, 0.5, 0.5], ["Rh", "1c", 0.5, 0.5, 0], ["B", "1d", 0.5, 0.5, 0.5]]}}, "values": {"formation_energy_eV_per_atom": -0.364, "energy_above_hull_meV_per_atom": 50, "cohesive_energy_eV_per_atom": 4.89, "band_gap_eV": 0.0, "states_at_fermi_level_per_eV_per_atom": 0.07, "unenhanced_sommerfeld_coefficient_mJ_per_K2_per_mol_of_atoms": 0.17, "density_g_per_cm3": 7.12, "volume_Å3_per_atom": 11.91, "magnetic_order": "none", "dimensions_of_bonding": 3, "is_polar": false, "nearest_neighbours_Å": {"Ni–B": 1.92, "Rh–B": 2.02, "Mg–Rh": 2.72}, "neighbours": {"Mg": "4 Rh at 2.72 Å and 8 Ni at 2.79 Å [cuboctahedron]", "Ni": "2 B at 1.92 Å (180° apart), 4 Ni at 2.72 Å, 4 Mg at 2.79 Å and 4 Rh at 2.79 Å", "Rh": "2 B at 2.02 Å (180° apart), 4 Mg at 2.72 Å and 8 Ni at 2.79 Å", "B": "4 Ni at 1.92 Å and 2 Rh at 2.02 Å [BNi₄Rh₂ octahedron]"}, "shortest_distances_of_other_pairs_Å": {"Mg–Mg": 3.84, "Rh–Rh": 3.84}, "lowest_mixture_of_other_formulas": [{"formula": "Mg3Ni20B6", "space_group": "Fm-3m", "share_of_atoms": 0.494, "formation_energy_eV_per_atom": -0.289, "structure_is_from": "the Materials Project"}, {"formula": "Mg3Rh5B2", "space_group": "P4/mbm", "share_of_atoms": 0.34, "formation_energy_eV_per_atom": -0.598, "structure_is_from": "the Materials Project"}, {"formula": "Mg3Ni7B2", "space_group": "R-3m", "share_of_atoms": 0.102, "formation_energy_eV_per_atom": -0.296, "structure_is_by_analogy": true}, {"formula": "Mg5Rh7B3", "space_group": "Pmma", "share_of_atoms": 0.064, "formation_energy_eV_per_atom": -0.589, "structure_is_by_analogy": true}], "energy_above_that_mixture_meV_per_atom": 50}, "notes_on_the_results": {"notes": ["The formation energy is relative to hcp Mg, ferromagnetic fcc Ni, fcc Rh and α-rhombohedral B.", "No lower state came from starting with parallel spins.", "It has no gap, as the valence and conduction bands overlap, by at least 0.53 eV."]}, "run_times": {"relaxation_and_ground_state": ["The learned potential PET-OMat, first guess at the structure, which DFT may not use (5 atoms): 9 s on 4 vCPUs (AMD EPYC).", "r²SCAN single point, 5 runs (5 atoms): from 4 s (588 k-points, light settings) to 6 s (1,452 k-points) on 4 vCPUs (AMD EPYC), summing to 25 s.", "r²SCAN relaxation (5 atoms, 588 k-points, 5 steps): 7 s on 4 vCPUs (AMD EPYC).", "r²SCAN single point with band energies, 2 runs (5 atoms, 686 k-points): 6 s (bands at 307 k-points) and 6 s (bands at 12 k-points) on 4 vCPUs (AMD EPYC).", "r²SCAN single point with band energies (5 atoms, 686 k-points, bands at 1,008 k-points): 6 s on 16 vCPUs (AMD EPYC).", "Together these used 5.1 vCPU-minutes."]}}